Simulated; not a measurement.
{"formula": "CsRbMnF5", "space_group": "Pmmm", "property": "orbital make-up of the electronic states", "method": {"name": "r²SCAN+U (U = 1.7 eV on Mn), with Löwdin's projections of the states", "program": "our DFT code", "known_error": "In our tests on eleven compounds of Cr to Ni, VASP's U, which acts on other orbitals than our DFT code's, gave the d states 1 to 9 points more of the valence edge, in one made the lowest empty state another band's, and moved the d states' centre up by up to 0.4 eV and the anion's p down by up to 0.6 in the five where those were compared, while another choice of orbitals often changes a share by 10 to 60% of itself."}, "notes": ["Our DFT code projects the states on free atoms' orbitals, made orthogonal by Löwdin's method, and our own script averages over energy, so counts and shares are approximate.", "A shell's centre is the mean energy of the middle 80% of its filled states, over all its element's atoms, and its marks are the means around their 10% and 90% points. Its count includes its share of the bonds, so a formally empty shell has one too.", "What a shell has below the lowest energy that is counted, as in the 2s bands of N, O and F, is left out, so its count can be short.", "Energies are from the valence-band top, and states are counted down to −12 eV, or −17 for Cs 5p and Rb 4p. A shell may have gaps between its marks, so its centre is a mean and needn't be a level. Weight in a distant band can pull a mark far out, and the centre too.", "The U lowers the filled states of the shell that it acts on and raises the empty ones, so these figures depend on its size.", "The shares of the highest filled and the lowest empty state are means over any states that are degenerate with them. Those within 0.3 eV can differ, since a flatter band nearby can outweigh that state.", "The rest of the states lies in shells that aren't named, such as most elements' outer s, or in no orbital, as between the atoms. Most metals' empty p shells aren't projected on, so their neighbours' counts and shares take in part of that weight.", "The empty d shell of Cs isn't projected on, so the other atoms' shares take in part of that weight.", "These states are calculated without spin–orbit coupling, which would split Cs 5p and Rb 4p.", "The remaining notes are on the crystal's structure and ground state.", "In our tests on five chlorides and bromides, the gap in r²SCAN with a U was up to 1.5 eV too narrow. We have tested no fluoride, whose gap may be several eV too narrow.", "r²SCAN+U can choose the wrong magnetic order, or give one to a crystal that really has none."], "caution": "The crystal's structure or ground state is in some doubt; see the notes after the results.", "values": {"filled_shells": {"Cs 5p": {"electrons_per_atom": 6.0, "centre_eV": -6.67, "lower_mark_eV": -6.9, "upper_mark_eV": -5.4}, "Rb 4p": {"electrons_per_atom": 6.0, "centre_eV": -9.05, "lower_mark_eV": -9.1, "upper_mark_eV": -8.9}, "Mn 3d": {"electrons_per_atom": 4.8, "centre_eV": -3.45, "lower_mark_eV": -5.4, "upper_mark_eV": -0.7}, "F 2p": {"electrons_per_atom": 5.7, "centre_eV": -3.41, "lower_mark_eV": -5.1, "upper_mark_eV": -2.2}}, "shares_within_0.3_eV_of_the_valence_band_top_percent": {"Mn 3d": 58, "F 2p": 38, "the rest": 4}, "shares_within_0.3_eV_of_the_conduction_band_bottom_percent": {"Mn 3d": 63, "F 2p": 33, "the rest": 4}, "shares_of_the_highest_filled_state_percent": {"Mn 3d": 55, "F 2p": 42, "the rest": 3}, "shares_of_the_lowest_empty_state_percent": {"Mn 3d": 64, "F 2p": 32, "the rest": 4}}, "structure": {"cell": {"a": 4.199, "b": 5.995, "c": 6.431}, "sites": [["Cs", "1a", 0, 0, 0], ["Rb", "1g", 0, 0.5, 0.5], ["Mn", "1d", 0.5, 0, 0.5], ["F", "1c", 0, 0, 0.5], ["F", "4v", 0.5, 0.221, 0.2957]], "relaxed_in": "r²SCAN+U (U = 1.7 eV on Mn)", "starting_structure": "a calculated one from the Open Quantum Materials Database"}, "ground_state": {"method": "r²SCAN+U", "program": "our DFT code", "energy_above_hull_meV_per_atom": 0, "magnetic_order": "antiferromagnetic"}, "notes_on_the_results": {"notes": ["The highest energy at which Cs 5p holds most of the states is −6.27 eV, and the next band begins 0.65 eV above that. The highest energy at which Rb 4p holds most of the states is −8.82 eV, and the next band begins 1.70 eV above that.", "The remaining notes are on the crystal's structure and ground state.", "The electrons with a U may settle in several states, and this is the lowest that a search found in this cell."]}, "run_times": {"this_property": ["Our DFT code, r²SCAN+U single point with density of states (16 atoms, 4×4×4 k-mesh, 9×9×9 k-mesh for the density of states, spin-polarised): 39 s on 16 vCPUs (Intel Xeon)."]}}